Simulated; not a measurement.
{"reaction": "[Sb(OH)₃] + C₃H₄O₄ ⇌ [Sb(C₃H₂O₄)(OH)(H₂O)₂]", "what": "Exchange of hydroxide, oxide or water for C₃H₄O₄, to give Sb(III) with 1 × malonate, at a net charge of 0", "ligand": {"name": "malonate", "as_a_neutral_molecule": "C₃H₄O₄", "SMILES_without_its_movable_protons,_and_with_its_donors_numbered": "[O-:1]C(=[O:2])CC([O-:3])=[O:4]"}, "about": "An equilibrium in water at 25 °C and infinite dilution, of the sort that decides what wet etches, cleans and polishes dissolve and keep in solution. A complex here has one central atom, and is given in its lowest form found, with whatever number of bound waters that has. Ions and ligands are crossed to fill series, so many of these species would really precipitate, polymerise or react further, or form too slowly to be seen, and none of that is considered.", "series": ["Exchange of hydroxide, oxide or water for C₃H₄O₄, to give M(III) with 1 × malonate, at a net charge of 0", "Exchange of hydroxide, oxide or water for L, with a charge of 0, to give Sb(III) with 1 × L, at a net charge of 0", "Exchange of hydroxide, oxide or water for C₃H₄O₄, to give Sb(III) with n × malonate, at a net charge of 0", "Exchange of hydroxide, oxide or water for C₃H₄O₄, to give Sb(III) with 1 × malonate, at a net charge of q"], "method": {"solvent": "There are two models of the water, both inside a continuum. The fuller one gives each solute 12 explicit outer waters, beyond any that are bound to its centre. The other has no outer waters. The continuum has no hydrogen bonds, and hydrates small or highly charged ions too weakly, so without outer waters a reaction that neutralises charge is often too favourable by many powers of ten.", "structures": "The learned potential OrbMol-v2, with a cheap continuum and corrections from DFT, searched the number of bound waters, the donors, the protons' places, the shape and the conformation. The lowest forms were then relaxed in B3LYP-D4 by PySCF, in C-PCM water with SMD's radii, with def2-SVP on H to F, def2-TZVP on heavier atoms (less the main groups' f functions), and diffuse functions on N, chalcogens and halogens. They were ranked by their free energy in ωB97M-V, the main method, less 8 kJ/mol for each bound water, which is our estimate of its gain from outer waters. The lowest was given outer waters, as were any close second and any likely form with one or two more bound waters, which may last only among outer ones. The lowest of those was then taken, by that method and the potential's vibrations, or by DFT's own where those were in doubt. It's used in every method. The model with no outer waters uses the form from which that cluster was begun, which needn't be its own lowest. Except under its clusters, a species is described below as it is with no outer waters.", "outer_waters": "The learned potential searched about 250 arrangements of the outer waters on that form, and B3LYP-D4 relaxed the whole of the likeliest cluster in which the solute keeps its protons and ligands. Its vibrations are from one-sided differences of DFT's forces, less the potential's estimate of their anharmonic error. A solute X has the chemical potential of X(H₂O)₁₂, less that of (H₂O)₁₂ at a twelfth of the liquid's concentration. One minimum so stands for the liquid's many arrangements. Bound waters may come off as it relaxes, which leaves more than 12 outer ones, and those further ones are subtracted at water's own chemical potential. The solute's conformation isn't searched again among the waters, so it may keep an inner hydrogen bond that they would really open. A free ligand, or an ion with only water's ligands, usually has the mean of two or three independent searches. Any CCSD(T) value with outer waters is ωB97M-V's, plus what CCSD(T) changes in the reaction without them, in which each proton is for this counted as H₃O⁺ less H₂O. There is none if a species has another form among the waters.", "free_energies": "All methods share the terms for nuclear motion: a rigid rotor with B3LYP-D4's unscaled harmonic vibrations, from differences of its forces, with Grimme's free-rotor entropy for modes under about 100 cm⁻¹. Small imaginary wavenumbers, which waters' nearly free turns often give, count as real. The terms include the spin's multiplicity and the symmetry number, which for a complex and its clusters is that of its donors on the nearest ideal polyhedron, halved if it's chiral and its ligand isn't. A linear complex has the whole molecule's, if that is larger. Other forms, conformers and orbital degeneracy aren't counted. Solutes are at 1 mol/L, and water is the pure liquid.", "open_forms": "Where one of the free ligand's lowest forms was closed by a hydrogen bond from an acidic OH, its open conformers were searched too, and the lowest was also given outer waters, unless it lay far higher.", "energies": "Final energies are single points by PySCF, in the def2-TZVPD basis with density fitting, in SMD's continuum of water at 25 °C, with SMD18's radii for Br and I and at least 2 Å for each metal. Elements past Kr have def2's scalar-relativistic core potentials, and there is no other relativity, no spin–orbit coupling and no counterpoise correction. The second continuum is C-PCM, with 1.2 times the van der Waals radii (1.32 Å for H, and at least 2.4 Å for metals) and no surface tensions. The values in a vacuum are on the same structures. There most ions with two or more negative charges don't bind their last electrons, which only the basis holds in. CCSD(T) is a composite estimate of its basis limit in a vacuum, with ωB97M-V's solvation energy added: Hartree–Fock in quadruple zeta, MP2's correlation extrapolated from triple and quadruple zeta (both by PySCF), and Psi4's DLPNO-CCSD(T) less its local MP2 in triple zeta, with its normal cut-offs, but for a tight one on pairs and looser ones on triples. The bases are jun-cc-pV(n+d)Z for H, B to F and Al to Cl, cc-pwCVnZ for the d block, and aug-cc-pwCVnZ less its highest diffuse shell for the heavier p block, with core potentials from Cu on. The d block's outer cores and the heavier p block's d shells are correlated, and other cores are frozen. On 14 small reactions of ours, the local approximation was 0.014 eV (0.6% of their mean size) from canonical CCSD(T) on average, and at most 0.04 eV (3%), and bound every complex a little too weakly.", "water": "With outer waters, a water molecule's chemical potential is the step from (H₂O)₁₂ to (H₂O)₁₃, by the means of about 16 searches of each. Without them, it's that of one molecule in the continuum, at 55.34 mol/L.", "properties": "Charges, spins and Wiberg's bond orders are of ωB97M-V's orbitals in SMD, in intrinsic atomic orbitals that are built on the free atoms' Hartree–Fock orbitals. The frontier levels are that calculation's too, where the lowest empty one is often a diffuse state, and the dipole is about the centre of mass.", "tests": "Of 464 species that were searched again with twice the starts, 13 came out over 14 kJ/mol lower with outer waters, which is 2.5 powers of ten in a constant, and 13 as much higher. The largest fall was 25 kJ/mol. Of 925 searches of outer waters on ions that had several, 1 ended over 25 kJ/mol above their middle one, or the lower of two. Such a stray is left out, but wouldn't be noticed in a complex with a ligand, which nearly always has only one. In 189 reactions with no outer waters, ωB97M-V/def2-QZVPPD was 2.9 kJ/mol from the main method on average (4.2% of their free energies' mean size). In 189 reactions with no outer waters, ωB97M-V by Psi4 was 0.9 kJ/mol from the main method on average (1.3% of their free energies' mean size).", "runs": "The runs below include those on rival forms, whose warnings needn't apply to the forms that are used."}, "results": [{"model": "with 12 outer waters", "equation": "[Sb(OH)₃] + C₃H₄O₄ ⇌ [Sb(C₃H₂O₄)(OH)(H₂O)₂]", "known_error": "We found too few measured constants of this sort to check it. As a rough guide, this is the check of our binding constants. Against 553 binding constants that were measured, or follow from measured constants, ωB97M-V's values with 12 outer waters were 2.5 powers of ten off on average (50% of their mean size), with a mean error of +1.8.", "scatter": "Independent searches of one solute's outer waters scatter by about 6 kJ/mol, which here is a standard deviation of about 1.4 in the value.", "log₁₀ K of exchange": {"ωB97M-V": 3.0, "PBE0-D3(BJ)": 1.5, "r²SCAN-D4": 1.6}, "agreement": "The 3 methods agree in sign, and span 1.5, or 50% of ωB97M-V's value. They share the structures and the model of the water, whose errors aren't in that spread."}, {"model": "with no outer waters", "equation": "[Sb(OH)₃] + C₃H₄O₄ ⇌ [Sb(C₃H₂O₄)(OH)(H₂O)] + H₂O", "known_error": "We found too few measured constants of this sort to check it. As a rough guide, this is the check of our binding constants. Against 553 binding constants that were measured, or follow from measured constants, ωB97M-V's values with no outer waters were 9.3 powers of ten off on average (185% of their mean size), with a mean error of +9.3.", "log₁₀ K of exchange": {"ωB97M-V": 0.3, "PBE0-D3(BJ)": 0.7, "r²SCAN-D4": 0.5, "LC-ωPBE-D3(BJ)": 0.5, "CCSD(T)": -0.7}, "agreement": "The 5 methods differ in sign, and span 1.4. They share the structures and the model of the water, whose errors aren't in that spread.", "in_another_continuum": {"ωB97M-V in C-PCM": -0.4}}], "free_energy's_parts_kJ_per_mol": {"ωB97M-V energy in a vacuum": 16.3, "ωB97M-V SMD solvation": -36.5, "B3LYP-D4 nuclear motion, with spin and symmetry": 18.6, "total with no outer waters": -1.6, "ωB97M-V change to the model with outer waters": -15.6, "total with 12 outer waters": -17.2}, "species": [{"species": "[Sb(OH)₃]", "spin": "singlet", "coordination_number": 3, "shape": "trigonal pyramidal", "bonds_to_the_centre": [{"donor": "OH", "B3LYP-D4_lengths_Å": [2.009, 2.013, 2.023], "ωB97M-V_bond_orders": [0.71, 0.71, 0.69]}], "ωB97M-V_charges_e": {"Sb": 1.64, "OH, on average": -0.55}, "most_positive_proton": {"on": "O", "ωB97M-V_charge_e": 0.399, "B3LYP-D4_bond_length_Å": 0.972}, "ωB97M-V_levels_eV": {"highest filled": -9.893, "lowest empty": 0.822}, "ωB97M-V_dipole_D": 8.41, "ωB97M-V_SMD_solvation_energy_kJ_per_mol": -112.7, "CCSD_T1_diagnostic": 0.017, "B3LYP-D4_zero_point_energy_kJ_per_mol": 98.9, "B3LYP-D4_symmetric_stretch_of_the_bonds_to_the_centre_cm⁻¹": 568, "symmetry_number": 3, "searched": {"relaxations by the learned potential": 264, "constitutions ranked by DFT": 8, "forms that DFT began to relax": 7}, "other_forms": [{"form": "[Sb(OH)₃(H₂O)]", "spin": "singlet", "shape": "seesaw", "donors": {"OH": 3, "H₂O": 1}, "free_energy_above_it_with_no_outer_waters_kJ_per_mol": {"ωB97M-V": 10.8, "PBE0-D3(BJ)": 11.5, "r²SCAN-D4": 9.5, "LC-ωPBE-D3(BJ)": 12.9}}], "forms_compared_with_outer_waters": {"about": "Each is from its own search, and as DFT left it. Their free energies are by ωB97M-V and the learned potential's vibrations, and are unsure by about 10 kJ/mol. ", "forms": [{"form": "[Sb(OH)₃]", "spin": "singlet", "shape": "trigonal pyramidal", "donors": {"OH": 3}, "free_energy_kJ_per_mol": 0}, {"form": "[Sb(OH)₃(H₂O)]", "spin": "singlet", "shape": "seesaw", "donors": {"OH": 3, "H₂O": 1}, "free_energy_kJ_per_mol": 4}]}, "its_clusters_with_outer_waters": [{"hydrogen_bonds_given_to_the_outer_waters": 3, "hydrogen_bonds_taken_from_them": 4, "ωB97M-V_charge_on_them_e": -0.1, "B3LYP-D4_bonds_to_the_centre_Å": {"OH": [2.003, 2.014, 2.031]}, "ωB97M-V_chemical_potential_less_that_with_no_outer_waters_kJ_per_mol": 12.0}, {"hydrogen_bonds_given_to_the_outer_waters": 3, "hydrogen_bonds_taken_from_them": 4, "ωB97M-V_charge_on_them_e": -0.09, "B3LYP-D4_bonds_to_the_centre_Å": {"OH": [2.003, 2.004, 2.029]}, "ωB97M-V_chemical_potential_less_that_with_no_outer_waters_kJ_per_mol": 17.4}]}, {"species": "C₃H₄O₄", "spin": "singlet", "the_ligands'_movable_protons_are_on": {"carboxyl O": 2}, "most_positive_proton": {"on": "O", "ωB97M-V_charge_e": 0.434, "B3LYP-D4_bond_length_Å": 0.977}, "ωB97M-V_most_negative_donor's_charge_e": -0.59, "ωB97M-V_levels_eV": {"highest filled": -10.992, "lowest empty": 0.852}, "ωB97M-V_dipole_D": 4.01, "ωB97M-V_SMD_solvation_energy_kJ_per_mol": -56.5, "CCSD_T1_diagnostic": 0.0157, "B3LYP-D4_zero_point_energy_kJ_per_mol": 200.4, "symmetry_number": 1, "searched": {"relaxations by the learned potential": 352, "constitutions ranked by DFT": 2, "forms that DFT began to relax": 8}, "other_forms": [{"form": "C₃H₄O₄", "spin": "singlet", "the_ligands'_movable_protons_are_on": {"carboxyl O": 2}, "conformation": "closed by a hydrogen bond from an acidic OH to another of its oxygens", "free_energy_above_it_with_no_outer_waters_kJ_per_mol": {"ωB97M-V": -3.6, "PBE0-D3(BJ)": -7.9, "r²SCAN-D4": -8.0, "LC-ωPBE-D3(BJ)": -5.3}}], "forms_compared_with_outer_waters": {"about": "Each is from its own search, and as DFT left it. Their free energies are by ωB97M-V and the learned potential's vibrations, and are unsure by about 10 kJ/mol. ", "forms": [{"form": "C₃H₄O₄", "spin": "singlet", "the_ligands'_movable_protons_are_on": {"carboxyl O": 2}, "free_energy_kJ_per_mol": 0}, {"form": "C₃H₄O₄", "spin": "singlet", "the_ligands'_movable_protons_are_on": {"carboxyl O": 2}, "conformation": "closed by a hydrogen bond from an acidic OH to another of its oxygens", "free_energy_kJ_per_mol": 7}]}, "its_clusters_with_outer_waters": [{"hydrogen_bonds_given_to_the_outer_waters": 2, "hydrogen_bonds_taken_from_them": 4, "ωB97M-V_charge_on_them_e": 0.11, "ωB97M-V_chemical_potential_less_that_with_no_outer_waters_kJ_per_mol": 4.6}, {"hydrogen_bonds_given_to_the_outer_waters": 2, "hydrogen_bonds_taken_from_them": 5, "ωB97M-V_charge_on_them_e": 0.05, "ωB97M-V_chemical_potential_less_that_with_no_outer_waters_kJ_per_mol": -3.6}, {"hydrogen_bonds_given_to_the_outer_waters": 2, "hydrogen_bonds_taken_from_them": 3, "ωB97M-V_charge_on_them_e": 0.13, "ωB97M-V_chemical_potential_less_that_with_no_outer_waters_kJ_per_mol": 4.9}]}, {"species": "[Sb(C₃H₂O₄)(OH)(H₂O)]", "spin": "singlet", "coordination_number": 4, "shape": "seesaw", "opposite_each_other": ["H₂O and carboxyl O of C₃H₂O₄"], "bonds_to_the_centre": [{"donor": "carboxyl O of C₃H₂O₄", "B3LYP-D4_lengths_Å": [2.084, 2.12], "ωB97M-V_bond_orders": [0.54, 0.49]}, {"donor": "OH", "B3LYP-D4_lengths_Å": [1.998], "ωB97M-V_bond_orders": [0.75]}, {"donor": "H₂O", "B3LYP-D4_lengths_Å": [2.467], "ωB97M-V_bond_orders": [0.23]}], "ωB97M-V_charges_e": {"Sb": 1.69, "C₃H₂O₄": -1.32, "H₂O": 0.14, "OH": -0.51}, "most_positive_proton": {"on": "O", "ωB97M-V_charge_e": 0.433, "B3LYP-D4_bond_length_Å": 0.973}, "ωB97M-V_levels_eV": {"highest filled": -10.308, "lowest empty": 0.584}, "ωB97M-V_dipole_D": 16.5, "ωB97M-V_SMD_solvation_energy_kJ_per_mol": -174.9, "CCSD_T1_diagnostic": 0.017, "B3LYP-D4_zero_point_energy_kJ_per_mol": 239.7, "symmetry_number": 0.5, "searched": {"relaxations by the learned potential": 660, "constitutions ranked by DFT": 48, "forms that DFT began to relax": 12}, "other_forms": [{"form": "[Sb(C₃H₃O₄)(OH)₂]", "spin": "singlet", "shape": "trigonal pyramidal", "donors": {"carboxyl O of C₃H₃O₄": 1, "OH": 2}, "the_ligands'_movable_protons_are_on": {"carboxyl O": 1}, "free_energy_above_it_with_no_outer_waters_kJ_per_mol": {"ωB97M-V": 3.4, "PBE0-D3(BJ)": 6.0, "r²SCAN-D4": 5.3, "LC-ωPBE-D3(BJ)": 4.3}}, {"form": "[Sb(C₃H₂O₄)(OH)]", "spin": "singlet", "shape": "trigonal pyramidal", "donors": {"carboxyl O of C₃H₂O₄": 2, "OH": 1}, "free_energy_above_it_with_no_outer_waters_kJ_per_mol": {"ωB97M-V": 2.1, "PBE0-D3(BJ)": 1.8, "r²SCAN-D4": 5.2, "LC-ωPBE-D3(BJ)": -0.3}}], "B3LYP-D4_harmonic_wavenumbers_cm⁻¹": "50 71 82 93 110 127 185 201 208 238 254 275 335 414 432 451 549 553 564 642 722 807 900 937 968 973 1162 1272 1307 1348 1391 1567 1666 1698 3054 3172 3730 3761 3810", "B3LYP-D4_atoms_Å": "Sb 0.000 0.000 0.000; O -1.617 1.077 -0.754; C -2.844 1.182 -0.288; O -3.639 1.961 -0.801; C -3.268 0.284 0.861; C -2.334 0.205 2.061; O -1.053 0.059 1.839; O -2.786 0.245 3.201; H -4.266 0.580 1.198; H -3.332 -0.740 0.450; O 0.309 -0.038 -2.448; O -0.830 -1.803 -0.237; H 1.005 -0.661 -2.719; H -0.493 -2.246 -1.034; H -0.488 -0.312 -2.934", "forms_compared_with_outer_waters": {"about": "Each is from its own search, and as DFT left it. Their free energies are by ωB97M-V and the learned potential's vibrations, and are unsure by about 10 kJ/mol. ", "forms": [{"form": "[Sb(C₃H₂O₄)(OH)(H₂O)₂]", "spin": "singlet", "shape": "square pyramidal", "donors": {"carboxyl O of C₃H₂O₄": 2, "H₂O": 2, "OH": 1}, "free_energy_kJ_per_mol": 0}, {"form": "[Sb(C₃H₂O₄)(OH)(H₂O)]", "spin": "singlet", "shape": "seesaw", "donors": {"carboxyl O of C₃H₂O₄": 2, "H₂O": 1, "OH": 1}, "free_energy_kJ_per_mol": 0}, {"form": "[Sb(C₃H₃O₄)(OH)₂(H₂O)]", "spin": "singlet", "shape": "seesaw", "donors": {"carboxyl O of C₃H₃O₄": 1, "OH": 2, "H₂O": 1}, "the_ligands'_movable_protons_are_on": {"carboxyl O": 1}, "free_energy_kJ_per_mol": 7}]}, "its_clusters_with_outer_waters": [{"its_form_in_this_cluster": {"form": "[Sb(C₃H₂O₄)(OH)(H₂O)₂]", "spin": "singlet", "shape": "square pyramidal", "donors": {"carboxyl O of C₃H₂O₄": 2, "H₂O": 2, "OH": 1}}, "hydrogen_bonds_given_to_the_outer_waters": 4, "hydrogen_bonds_taken_from_them": 5, "ωB97M-V_charge_on_them_e": 0.01, "B3LYP-D4_bonds_to_the_centre_Å": {"carboxyl O of C₃H₂O₄": [2.113, 2.195], "OH": [2.005], "H₂O": [2.342, 2.801]}, "ωB97M-V_chemical_potential_less_that_with_no_outer_waters_kJ_per_mol": -8.0}], "the_first_cluster's_B3LYP-D4_atoms_Å": "Sb 0.000 0.000 0.000; O 0.257 2.094 -0.116; C -0.445 3.019 -0.702; O -0.176 4.213 -0.531; C -1.632 2.641 -1.568; C -1.532 1.400 -2.439; O -0.994 0.329 -1.930; O -1.997 1.412 -3.580; H -2.471 2.462 -0.873; H -1.903 3.501 -2.190; O -1.090 -2.574 -0.176; O -1.819 0.224 0.814; O 0.849 0.553 2.111; H -1.948 -2.534 0.275; H -1.298 -2.580 -1.146; H -1.888 -0.208 1.711; H 0.358 1.314 2.538; H 0.759 -0.253 2.697; O -1.490 -2.216 -2.835; H -1.364 -1.250 -2.686; H -2.392 -2.308 -3.176; O -0.416 2.699 3.112; H 0.138 3.449 2.789; H -1.268 2.763 2.605; O -5.633 -1.837 0.852; H -5.497 -2.789 0.730; H -4.994 -1.400 0.228; O -4.851 -1.044 3.319; H -5.174 -1.359 2.433; H -5.331 -1.566 3.979; O -2.112 -0.871 3.277; H -1.959 -0.147 3.928; H -3.079 -1.060 3.336; O -1.734 1.260 5.019; H -1.381 1.175 5.917; H -1.127 1.865 4.535; O 0.498 -1.749 3.442; H 0.710 -2.397 2.727; H -0.480 -1.672 3.433; O -3.906 -0.503 -0.755; H -3.128 -0.241 -0.199; H -3.525 -1.025 -1.476; O -2.790 2.610 1.765; H -2.491 1.782 1.322; H -3.397 2.301 2.477; O -4.311 1.662 3.921; H -3.494 1.551 4.451; H -4.578 0.743 3.697; O 1.037 4.725 1.919; H 0.705 4.560 1.005; H 1.983 4.518 1.881; O 1.057 -3.418 1.312; H 1.001 -4.368 1.496; H 0.288 -3.221 0.728"}], "run_times": ["a search by a learned potential (OrbMol-v2, with a cheap continuum), with single points by B3LYP-D4 in C-PCM water in PySCF, 3 runs (3 to 11 atoms): 18 to 197 s each on 8 vCPUs (AMD EPYC).", "relaxation of the likeliest forms by B3LYP-D4 in C-PCM water, in PySCF, 5 runs (3 to 13 atoms): 17 to 179 s each on 4 vCPUs (AMD EPYC, Intel Xeon).", "a search by a learned potential (OrbMol-v2, with a cheap continuum), with single points and forces by B3LYP-D4 in C-PCM water in PySCF, 2 runs (11 to 13 atoms): 109 to 156 s each on 8 vCPUs (AMD EPYC).", "vibrations by B3LYP-D4 in C-PCM water, in PySCF, 5 runs (3 to 11 atoms): 5 to 209 s each on 4 vCPUs (AMD EPYC).", "def2-TZVPD single points in PySCF, in four functionals in SMD water, and in ωB97M-V also in C-PCM and a vacuum, 15 runs (3 to 18 atoms): 11 to 617 s each on 4 vCPUs (AMD EPYC, Intel Xeon).", "a search for forms with more bound waters by a learned potential (OrbMol-v2, with a cheap continuum), with single points by B3LYP-D4 in C-PCM water in PySCF, 2 runs (13 to 18 atoms): 38 to 56 s each on 8 vCPUs (AMD EPYC).", "a search of outer waters by a learned potential (OrbMol-v2, with a cheap continuum), 13 runs (43 to 54 atoms): 504 to 1,268 s each on 32 vCPUs (AMD EPYC).", "relaxation with outer waters by B3LYP-D4 in C-PCM water, in PySCF, 13 runs (43 to 54 atoms): 337 to 1,256 s each on 16 vCPUs (AMD EPYC, Intel Xeon).", "def2-TZVPD single points in PySCF, in three functionals in SMD water, 10 runs (43 to 47 atoms): 534 to 1,094 s each on 16 vCPUs (AMD EPYC, Intel Xeon).", "vibrations with outer waters by B3LYP-D4 in C-PCM water, in PySCF, 7 runs (43 to 54 atoms): 1,460 to 3,698 s each on 32 vCPUs (AMD EPYC, Intel Xeon).", "a search by a learned potential (OrbMol-v2, with a cheap continuum), with single points by B3LYP-D4 in C-PCM water in PySCF (21 atoms): 158 s on 16 vCPUs (Intel Xeon).", "relaxation of the likeliest forms by B3LYP-D4 in C-PCM water, in PySCF, 3 runs (18 to 21 atoms): 144 to 442 s each on 8 vCPUs (AMD EPYC, Intel Xeon).", "a search by a learned potential (OrbMol-v2, with a cheap continuum), with single points and forces by B3LYP-D4 in C-PCM water in PySCF, 2 runs (21 atoms): 303 to 374 s each on 16 vCPUs (AMD EPYC).", "vibrations by B3LYP-D4 in C-PCM water, in PySCF, 3 runs (12 to 15 atoms): 126 to 193 s each on 16 vCPUs (AMD EPYC, Intel Xeon).", "def2-TZVPD single points in PySCF, in three functionals in SMD water, 3 runs (51 to 54 atoms): 655 to 839 s each on 32 vCPUs (AMD EPYC)."]}